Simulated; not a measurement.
{"formula": "CrNbO4", "space_group": "Pbcn", "property": "effective masses", "method": {"name": "r²SCAN+U without spin–orbit coupling or phonons, as the bare bands' conductivity masses, averaged over each edge's carriers at 300 K", "program": "The DFT code and BoltzTraP2 26.3.1"}, "notes": ["A carrier's mass is the harmonic mean over directions.", "The distance to the next band is the least at one k-point, among the states within 0.1 eV of the edge.", "The moments are held in their order, which a real crystal may have lost at 300 K. Another order, even of nearly the same energy, can halve or double a heavy mass.", "These masses can depend strongly on the U, and with the same U two codes differed by a quarter in one of our tests. Real carriers in such a crystal may hop as small polarons, which are left out.", "Coordinates of k are in the reciprocal axes of the conventional cell.", "The remaining notes are on the crystal's structure and ground state.", "In our tests on oxides, the gap in r²SCAN with a U missed measured ones by 0.5 eV on average, and was about as often too wide as too narrow.", "r²SCAN+U can choose the wrong magnetic order, or give one to a crystal that really has none."], "caution": "Some of these results are doubtful; see the notes after them.", "structure": {"cell": {"a": 4.514, "b": 11.574, "c": 4.868}, "sites": [["Cr", "4c", 0, 0.0645, 0.25], ["Nb", "4c", 0, 0.3283, 0.25], ["O", "8d", 0.2289, 0.1899, 0.0768], ["O", "8d", 0.2425, 0.0612, 0.5836]], "relaxed_in": "r²SCAN+U (U = 1 eV on Cr)", "starting_structure": "a calculated one from the Materials Project"}, "values": {"electron_mass_mₑ": 1.3, "electron_masses_by_direction_mₑ": {"along c": 1.2, "along a": 1.2, "along b": 1.6}, "electron_density_of_states_mass_mₑ": 3.2, "effective_density_of_conduction_states_at_300_K_per_cm3": 1.5e+20, "conduction_bottom_at": "near k = (0.28, 0.5, 0.22)", "distance_to_the_next_conduction_band_of_its_spin_eV": 0.14, "hole_mass_mₑ": 6.7, "hole_masses_by_direction_mₑ": {"along a": 3.5, "along c": 7.2, "along b": 38}, "hole_density_of_states_mass_mₑ": 11, "effective_density_of_valence_states_at_300_K_per_cm3": 8.6e+20, "valence_top_at": "zone-boundary point k = (0.5, 0.5, 0.5)", "distance_to_the_next_valence_band_of_its_spin_eV": 0.0}, "ground_state": {"method": "r²SCAN+U", "program": "dft", "energy_above_hull_meV_per_atom": 0, "magnetic_order": "antiferromagnetic"}, "notes_on_the_results": {"notes": ["Two bands of one spin meet at the valence top, to within 5 meV."], "on_the_method": {"known_error": "We have no test on magnets or on bands as narrow as its holes', whose masses depend strongly on the functional and the U, and whose real carriers often hop as small polarons."}}, "run_times": {"this_property": ["r²SCAN+U single point with band energies, 7 runs (24 atoms, 168 k-points, spin-polarised): from 26 s (bands at 2 k-points) to 2.6 min (bands at 320 k-points) on 16 vCPUs (AMD EPYC), summing to 9.1 min.", "BoltzTraP2, band interpolation and Boltzmann transport (24 atoms, 20 bands, 570 irreducible k-points): 28 s on 4 vCPUs (AMD EPYC).", "Together these used 2.5 vCPU-hours."]}}